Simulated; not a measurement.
{"formula": "Ca3PtBi2", "space_group": "Pnma", "property": "electric field gradients and quadrupole couplings", "method": {"name": "r²SCAN+rVV10", "program": "dft", "known_error": "These runs use's own PAW data, which differ from the ground state's."}, "notes": ["Spin–orbit coupling is left out, which can move the gradients at and beside Pt and Bi. In our tests it moved some heavy elements' by next to nothing, and Bi's in Bi₂Se₃ by over half.", "We haven't compared a gradient at Pt with measurement, so the known error doesn't cover it."], "caution": "Some of these results are doubtful; see the notes after them.", "values": {"sites": {"Ca1": {"Vzz_1e21_V_per_m2": -1.16, "asymmetry": 0.85, "isotope": "43Ca", "quadrupole_coupling_size_MHz": 1.14, "highest_NQR_line_MHz": 0.226}, "Ca2": {"Vzz_1e21_V_per_m2": -2.06, "asymmetry": 0.96, "isotope": "43Ca", "quadrupole_coupling_size_MHz": 2.03, "highest_NQR_line_MHz": 0.393}, "Ca3": {"Vzz_1e21_V_per_m2": 1.81, "asymmetry": 0.13, "isotope": "43Ca", "quadrupole_coupling_size_MHz": 1.78, "highest_NQR_line_MHz": 0.381}, "Pt": {"Vzz_1e21_V_per_m2": 45.6, "asymmetry": 0.08}, "Bi1": {"Vzz_1e21_V_per_m2": -29.4, "asymmetry": 0.98, "isotope": "209Bi", "quadrupole_coupling_size_MHz": 300, "highest_NQR_line_MHz": 45.9}, "Bi2": {"Vzz_1e21_V_per_m2": 35.0, "asymmetry": 0.79, "Vzz_axis": "at 12° to its shortest bond (to Pt)", "isotope": "209Bi", "quadrupole_coupling_size_MHz": 357, "highest_NQR_line_MHz": 56.4}}}, "structure": {"cell": {"a": 12.503, "b": 4.626, "c": 11.874}, "sites": [["Ca", "4c", 0.0546, 0.25, 0.1235], ["Ca", "4c", 0.238, 0.25, 0.7977], ["Ca", "4c", 0.3834, 0.25, 0.0457], ["Pt", "4c", 0.1214, 0.25, 0.3666], ["Bi", "4c", -0.0003, 0.25, 0.6971], ["Bi", "4c", 0.3066, 0.25, 0.5008]], "relaxed_in": "r²SCAN+rVV10", "starting_structure": "a calculated one from the Alexandria database"}, "ground_state": {"method": "r²SCAN+rVV10", "program": "dft", "energy_above_hull_meV_per_atom": 25, "magnetic_order": "none"}, "notes_on_the_results": {"notes": ["The gradients are for atoms at rest. Vzz is the tensor's principal value of largest size. A coupling is the size of eQVzz/h, for the isotope's tabulated quadrupole moment Q (Stone, IAEA, INDC(NDS)-0833, 2021, and for Bi arXiv:2503.19488). A site's number counts its element's sites in the structure's order.", "By Löwdin's projections in the DFT code, Bi1's p orbital along the axis of Vzz holds 1.43 electrons, and the two across it 1.30 each on average; Bi2's p orbital along the axis of Vzz holds 1.23 electrons, and the two across it 1.44 each on average. These counts move charge from anions to cations, so they compare only between sites with like neighbours, and to about 0.03 electron. In our tests such counts followed large changes of a gradient, but not always those of about 10%.", "The gradient at Pt is what is left of large parts that cancel.", "At Ca1, Ca2, Ca3 and Pt, a coarser mesh of k-points may change the gradient by up to a quarter, or by 0.04 × 10²¹ V/m² where it is small.", "Where the asymmetry is near 1, Vzz's sign and axis say little.", "The remaining notes are on the crystal's structure and ground state.", "The ground state's bands, in r²SCAN+rVV10, touch or overlap only slightly, and that functional can close a real gap."]}, "run_times": {"this_property": ["r²SCAN+rVV10 single point with electric field gradients (24 atoms, 288 k-points): 1.8 min on 16 vCPUs (Intel Xeon).", "r²SCAN+rVV10 single point with electric field gradients on a coarser k-mesh as a check (24 atoms, 126 k-points): 78 s on 4 vCPUs (Intel Xeon).", "r²SCAN+rVV10 single point (24 atoms, 126 k-points): 72 s on 16 vCPUs (Intel Xeon).", "Together these used 52 vCPU-minutes."]}}